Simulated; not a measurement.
{"formula": "AgAl3", "space_group": "Pmmn", "property": "electric field gradients and quadrupole couplings", "method": {"name": "r²SCAN", "program": "dft", "known_error": "In our tests on 74 crystals, 83 quadrupole couplings of various elements lay typically 10% from the measured ones, and within 25% four times in five, though small ones can be far off."}, "caution": "Some of these results are doubtful; see the notes after them.", "structure": {"origin_choice": 2, "cell": {"a": 2.882, "b": 3.996, "c": 11.236}, "sites": [["Ag", "2a", 0.25, 0.25, 0.0697], ["Al", "2a", 0.25, 0.25, 0.3143], ["Al", "2a", 0.25, 0.25, 0.565], ["Al", "2a", 0.25, 0.25, 0.8145]], "relaxed_in": "r²SCAN", "starting_structure": "a calculated one from the Alexandria database"}, "values": {"sites": null}, "ground_state": {"method": "r²SCAN", "program": "dft", "energy_above_hull_meV_per_atom": 6, "magnetic_order": "none"}, "notes_on_the_results": {"notes": ["The gradients are for atoms at rest. Vzz is the tensor's principal value of largest size, in 10²¹ V/m², and η its asymmetry. C_Q is the size of eQVzz/h, for ²⁷Al, which has spin 5/2 and Q = +146.6 mb (Stone, IAEA, INDC(NDS)-0833, 2021). A site's number counts its element's sites in the structure's order. None is given as a value, since a gradient at Al didn't settle.", "At Al1, Vzz = −0.23 along c (along its bonds to Ag and Al) and η = 0.25, so ²⁷Al has C_Q = 0.823 MHz and its highest NQR line at 0.244 MHz. A coarser mesh of k-points changes it by 24%.", "The gradient at Al2 didn't settle, since its Vzz of about +0.06 changes by 0.05 on a coarser mesh of k-points.", "At Al3, Vzz = +0.47 along a (towards a neighbouring Al) and η = 0.56, so ²⁷Al has C_Q = 1.66 MHz and its highest NQR line at 0.473 MHz. A coarser mesh of k-points changes it by 8%.", "By Löwdin's projections, Al1's p orbital along the axis of Vzz holds 0.75 electrons, and the two across it 0.69 each on average; Al3's p orbital along the axis of Vzz holds 0.73 electrons, and the two across it 0.82 each on average. These counts move charge from anions to cations, so they compare only between sites with like neighbours, and to about 0.03 electron. In our tests an imbalance of under 0.2 electron followed the gradient poorly.", "Vzz at other sites: Ag +1.25.", "At another element's site that isn't called unsure, a coarser mesh of k-points may change the gradient by up to a quarter, or by 0.04 × 10²¹ V/m² where it is small."]}, "run_times": {"this_property": ["r²SCAN single point with electric field gradients, 2 runs (8 atoms): 10 s (1,408 k-points) and 12 s (3,000 k-points) on 16 vCPUs.", "r²SCAN single point (8 atoms, 648 k-points): 12 s on 4 vCPUs (AMD EPYC).", "Together these used 6.7 vCPU-minutes."]}}